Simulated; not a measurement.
{"material": "monolayer Bi₂Te₃ on Fe(110)", "family": "contacts to monolayer semiconductors", "design": {"channel": "Bi2Te3", "contact": "Fe", "face": null}, "method": "r²SCAN+rVV10 with PAW at 420 eV and 0.1 eV of Gaussian smearing relaxes one sheet on a slab at least 6.5 Å thick, from a structure that the learned potential PET-MAD has chosen and relaxed. A metal's values are the mean of two thicknesses. The free sheet's band edges are HSE06's, with spin–orbit shifts from r²SCAN in VASP.", "check_against_measurements": {"summary": "Against published spectra of 18 monolayers on clean conductors (such as those of Bruix et al.), hole barriers were 0.20 eV off (root mean square, and 0.64 at worst), and the change from one channel to another 0.13 eV off, while three monolayer transistors' electron barriers (Xing et al. and Liu et al.) were 0.16 to 0.63 eV under the calculated ones. The change from one contact to another is much less sure: in those spectra it was 0.23 eV off, no better than predicting no change (0.20), and in devices, mostly of thicker flakes that were calculated as one sheet, it was 0.34 eV off against 0.42, a gain that rests on one laboratory's series, with only 5 of 14 large calculated changes measured at half their size or more. One more measured contact gave no result, as its relaxation didn't settle. A later comparison, with one spectrum each of MoSSe, WSSe, PtTe₂, phosphorene, arsenene and PbI₂ (such as that of Sakano et al.), was worse: their hole barriers were 0.38 eV off (0.73 for phosphorene), and a change of channel 0.41 eV, against 0.73 for predicting none. Beyond those, only the dichalcogenides of Mo and W, PtSe₂, InSe and GaSe were compared. The other properties, the metallic compounds and most of the other contacts weren't.", "properties": {"electron barrier": {"bar": "missed, with an error of 0.23 eV in a change of contact in spectra, against 0.20 for predicting no change, though it met the bar in devices and, over all the spectra, for a change of channel", "least_change_taken_as_resolved": "0.45 eV"}, "hole barrier": {"bar": "missed, with an error of 0.23 eV in a change of contact in spectra, against 0.20 for predicting no change, though it met the bar in devices and, over all the spectra, for a change of channel", "least_change_taken_as_resolved": "0.45 eV"}}, "failed": {"a barrier's change between two contacts, against spectra": "an error in a change of 0.23 eV, against a bar of 0.40 and 0.20 for predicting no change, though it beat that against devices"}}, "no_result": "The atoms were still rearranging after 23 steps of relaxation.", "run_times": ["starting structure from the learned potential PET-MAD, 2 runs (115 to 132 atoms): 145 to 173 s each on 16 vCPUs (AMD EPYC).", "r²SCAN+rVV10 relaxation in our DFT code, 6 runs (115 to 132 atoms): 5,441 to 5,804 s each on 60 vCPUs (AMD EPYC, Intel Xeon)."]}